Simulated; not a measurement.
{"formula": "Ca2Ag3Sn4", "space_group": "Fmmm", "property": "electric field gradients and quadrupole couplings", "method": {"name": "r²SCAN", "program": "dft", "known_error": "In our tests on 74 crystals, 83 quadrupole couplings of various elements lay typically 10% from the measured ones, and within 25% four times in five, though small ones can be far off."}, "notes": ["The gradients are for atoms at rest. Vzz is the tensor's principal value of largest size. A coupling is the size of eQVzz/h, for the isotope's tabulated quadrupole moment Q (Stone, IAEA, INDC(NDS)-0833, 2021). A site's number counts its element's sites in the structure's order.", "Spin–orbit coupling is left out, which can move the gradients at and beside Sn. In our tests it moved some heavy elements' by next to nothing, and Bi's in Bi₂Se₃ by over half.", "The remaining notes are on the crystal's structure and ground state.", "r²SCAN puts grey tin, the reference for Sn, about 0.1 eV per atom too far below white tin, the metal (against the real difference in Mehl et al., arXiv:2010.07168). So a metal's formation energy can be about 0.1 eV too high for each Sn atom, as our fit to measured intermetallics also finds, with a wide scatter. That changes its energy above the hull only where elemental Sn is a competing phase."], "caution": "Some of these results are doubtful; see the notes after them.", "structure": {"cell": {"a": 5.841, "b": 10.625, "c": 14.074}, "sites": [["Ca", "8i", 0, 0, 0.3617], ["Ag", "4a", 0, 0, 0], ["Ag", "8e", 0.25, 0.25, 0], ["Sn", "16m", 0, 0.1633, 0.1627]], "relaxed_in": "r²SCAN", "starting_structure": "a calculated one from the Alexandria database"}, "values": {"sites": {"Ca": {"Vzz_1e21_V_per_m2": -0.73, "asymmetry": 0.84, "Vzz_axis": "along a", "isotope": "43Ca", "quadrupole_coupling_size_MHz": 0.722, "highest_NQR_line_MHz": 0.143}, "Ag1": {"Vzz_1e21_V_per_m2": -1.53, "asymmetry": 0.65}, "Ag2": {"Vzz_1e21_V_per_m2": 2.58, "asymmetry": 0.33}, "Sn": {"Vzz_1e21_V_per_m2": -8.07, "asymmetry": 0.36}}}, "ground_state": {"method": "r²SCAN", "program": "dft", "energy_above_hull_meV_per_atom": 130, "magnetic_order": "none"}, "notes_on_the_results": {"notes": ["At Ag1, Ag2 and Sn, a coarser mesh of k-points may change the gradient by up to a quarter, or by 0.04 × 10²¹ V/m² where it is small.", "Where the asymmetry is near 1, Vzz's sign and axis say little."]}, "run_times": {"this_property": ["r²SCAN single point with electric field gradients, 2 runs (9 atoms): 15 s (864 k-points) and 22 s (1,920 k-points) on 16 vCPUs (AMD EPYC)."]}}